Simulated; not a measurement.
{"step": "CH3N* → CH3* + N*", "face": "IrSi(011)", "about": "Part of a network of reactions for the thermal atomic layer deposition of IrSi on itself. The slab was cut from the crystal at rev-vdW-DF2's lattice (a = 5.556, b = 3.295, c = 6.265 Å), and is 7.4 Å thick, with its lowest 50% of atoms held and Si outermost. In rev-vdW-DF2 it had the lowest surface energy, by only 1 to 3%, of 38 endings of 9 low-index faces that aren't polar, each in its smallest cell, at chemical potentials midway between those of the film's equilibria with its two neighbouring solids. In rev-vdW-DF2's tests of this slab with Cl, CO and an adatom, a finer k-mesh than the energies' moved an energy of adsorption by up to 0.03 eV (1.6%), and more held layers by 0.07 eV (4.1%), where the percentages are of those energies' mean size.", "method": "Plane-wave PAW DFT in our DFT code. rev-vdW-DF2 made the structures and vibrations, from starts that learned potentials proposed, and r²SCAN+rVV10, optB88-vdW and RPBE are single points on those structures. optB88-vdW is close kin to rev-vdW-DF2, so their agreement shows little, and RPBE has no dispersion, so it binds large fragments too weakly. A star marks what is adsorbed. Each fragment is alone in its cell on a clean face, where a film that grows is crowded and rough. Energies are electronic, with no zero-point energy unless they say so. The slab is Ir48Si48, with its lowest 48 atoms held, in a cell of 1.57 nm² by 22.5 Å, with a dipole correction. Its k-mesh is 2×2 shifted for structures and 2×2 shifted for energies, which are extrapolated from a Gaussian smearing of 0.2 eV. Each energy had a search for lower electronic states. rev-vdW-DF2's also tested for a magnet, and the other methods have spin only where it found one. Wavenumbers are with the slab held still, so by the reduced mass the stretch of a bond to one of its atoms is too low, by up to about half where that atom is much the lighter. Reactants and products are each at their lowest found, and apart, from runs that aren't among those timed here. Atoms count as bonded within 1.22 times the sum of their covalent radii plus 0.1 Å, and hollows of different stacking aren't told apart.", "search": "The learned potential PET-MAD began 18 scans and 40 guesses with the bonds half made, and refined the lowest, which it also tried at 24 other places. Another learned potential climbed from 32 copies of the lowest tops. DFT tried 3 of the lowest paths, and a lower one may exist. Moves between sites and conformers are taken to be faster than the step. One calculator jumped between all these structures, which is the likely cause of any warning on its trajectory's energy.", "known_errors": ["Against 15 barriers of small molecules on Ru, Rh, Ir and NiAl, derived from measurements (three are those of functionals that match molecular beams, one of them RPBE), the mean absolute error was 0.41 eV (46% of the mean size) in rev-vdW-DF2, 0.50 (55%) in r²SCAN+rVV10, 0.35 (39%) in optB88-vdW and 0.16 (18%) in RPBE. On average rev-vdW-DF2 put the 7 from the gas 0.56 eV (77%) too low, the 5 splittings on the surface 0.29 eV (31%) too low and the 3 recombinations 0.28 eV (22%) too high. In rev-vdW-DF2, 29 differences between them of over 0.2 eV (0.87 on average) were 58% off, and 86% had the right sign. So rev-vdW-DF2 missed our pass mark (0.2 eV and 25%, with differences under 50% off and 85% right in sign). RPBE met it. Trends between faces are barely tested. No measured case had a halogen, a precursor or a large ligand, or was on Mo or a silicide.", "A random 162 steps were searched again on PET-MAD alone, about three times as hard and from another seed. In rev-vdW-DF2 its top was over 0.1 eV lower (about 14% of a typical barrier) in 24, and that much higher in 11. Only 10 of the lower ones were converged saddles that lead to the products, and those were at most 0.5 eV lower.", "As a test of the program alone, VASP made r²SCAN+rVV10 single points on the same structures for 1099 steps of smaller fragments without spin. Its barriers differed from our DFT code's by a mean 0.004 eV (0.6% of their mean size), and by at most 0.03."], "outcome": "The top is a saddle that was converged on DFT's forces, with a negative curvature along its mode. DFT relaxations from its two sides gave the structures before and after it. Those could stop at 0.05 eV/Å, so either may be a shelf and no true minimum.", "top_above_the_reactants_eV": {"rev-vdW-DF2": 2.08, "r²SCAN+rVV10": 2.21, "optB88-vdW": 2.05, "RPBE": 2.13, "range": "0.16 eV, 8% of their mean size (0.16 eV without RPBE)"}, "reaction_energy_eV": {"rev-vdW-DF2": 0.12, "r²SCAN+rVV10": 0.1, "optB88-vdW": 0.03, "RPBE": -0.06, "range": "0.18 eV, of values near zero (0.09 eV without RPBE)", "signs": "differ, but only by RPBE's"}, "rates": {"about": "By transition-state theory, at kT/h over the highest in free energy of the top and the two sides, with no tunnelling, diffusion or count of equivalent paths. Where two fragments meet, a constant is per site, and is to be multiplied by both coverages. The adsorbate's atoms vibrate harmonically on a rigid slab, with imaginary modes and those under 50 cm⁻¹ raised to that, which understates the entropy of what is loosely bound.", "°C": [200, 300, 400], "forward": {"rev-vdW-DF2_zero_point_change_to_the_top_eV": -0.1, "rev-vdW-DF2_prefactor_over_the_top_at_300_°C_per_s": "8.0e+12", "log10_rate_constant_per_s": {"rev-vdW-DF2": [-8.3, -4.5, -1.9], "r²SCAN+rVV10": [-9.7, -5.7, -2.9], "optB88-vdW": [-8.0, -4.3, -1.7], "RPBE": [-8.8, -4.9, -2.2], "range": [1.7, 1.4, 1.2], "range_without_RPBE": [1.7, 1.4, 1.2]}}, "backward": {"rev-vdW-DF2_zero_point_change_to_the_top_eV": -0.02, "rev-vdW-DF2_prefactor_over_the_top_at_300_°C_per_s": "2.5e+12", "log10_rate_constant_per_s": {"rev-vdW-DF2": [-8.3, -4.7, -2.1], "r²SCAN+rVV10": [-9.9, -6.0, -3.2], "optB88-vdW": [-9.0, -5.2, -2.6], "RPBE": [-10.8, -6.7, -3.8], "range": [2.5, 2.0, 1.7], "range_without_RPBE": [1.6, 1.3, 1.1]}}}, "in_rev-vdW-DF2": {"apart": {"CH3N*": "N to 2 Ir and 1 Si", "CH3*": "C to 1 Si", "N*": "N to 2 Ir and 1 Si"}, "along_the_path": {"before": {"eV_against_the_top_on_the_structures_mesh": -2.08, "parting_C1–N5_Å": 1.45, "bonded": "N to 2 Ir and 1 Si"}, "top": {"eV_against_the_top_on_the_structures_mesh": 0.0, "parting_C1–N5_Å": 2.04, "bonded": "C to 1 Ir; N to 2 Ir and 1 Si"}, "after": {"eV_against_the_top_on_the_structures_mesh": -0.75, "parting_C1–N5_Å": 2.73, "bonded": "C to 1 Ir; N to 2 Ir and 1 Si"}}, "at_the_top": {"bonds_to_the_slab_Å": {"C1–Ir(s)": [2.38], "N5–Si(s)": [1.77], "N5–Ir(s)": [2.0, 2.08]}, "own_bonds_Å": {"C1–H2": 1.09, "C1–H3": 1.09, "C1–H4": 1.1}, "bader_charge_e": -1.11, "bader_charges_e": {"C1": -0.05, "H2": 0.04, "H3": 0.05, "H4": 0.06, "N5": -1.21}, "work_function_eV": {"clean": 4.95, "with_it": 4.74}, "d_band_centre_of_the_bonded_atoms_when_clean_eV": -2.11, "largest_move_of_a_slab_atom_Å": 0.63, "wavenumbers_cm-1": "458i 134 248 302 331 406 583 711 838 1119 1362 1381 2910 3049 3118", "structure_Å": "C1 0.00 0.00 1.75; H2 0.72 -0.37 2.49; H3 -1.02 -0.37 1.90; H4 0.02 1.10 1.66; N5 0.36 -1.64 0.60; Ir(s) 0.78 0.08 -0.50; Ir(s) -0.72 -2.49 -0.86; Si(s) 1.94 -2.41 0.40"}}, "run_times": ["a search for a fragment's poses with the learned potential PET-MAD (101 atoms): 324 s on 16 vCPUs (AMD EPYC).", "a search for a step's saddles with the learned potential PET-MAD (101 atoms): 847 s on 16 vCPUs (AMD EPYC).", "rev-vdW-DF2 search for a saddle and its ends in our DFT code, with the learned potential PET-MAD choosing the steps (101 atoms): 864 s on 16 vCPUs (AMD EPYC).", "rev-vdW-DF2 relaxation of a slab in our DFT code (96 atoms): 55 s on 16 vCPUs (AMD EPYC).", "rev-vdW-DF2 single point on a slab in our DFT code, with a search for lower electronic states, 3 runs (96 to 101 atoms): 24 to 710 s each on 16 vCPUs (AMD EPYC, Intel Xeon).", "r²SCAN+rVV10 single point on a slab in our DFT code, with a search for lower electronic states, 2 runs (96 to 101 atoms): 126 to 373 s each on 16 vCPUs (AMD EPYC, Intel Xeon).", "optB88-vdW single point on a slab in our DFT code, with a search for lower electronic states, 2 runs (96 to 101 atoms): 24 to 64 s each on 16 vCPUs (AMD EPYC).", "RPBE single point on a slab in our DFT code, with a search for lower electronic states, 2 runs (96 to 101 atoms): 22 to 91 s each on 16 vCPUs (AMD EPYC, Intel Xeon).", "searches for saddles and their ends with a learned potential, and not DFT (101 atoms): 14 s on one shared H100.", "rev-vdW-DF2 force constants of an adsorbate by finite differences in our DFT code (101 atoms): 572 s on 16 vCPUs (AMD EPYC)."]}